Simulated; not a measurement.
{"material": "Ag(001) on MgGa₂O₄(001) (spinel structure)", "family": "metal films on oxides and halides", "design": {"metal": "Ag(001)", "substrate": "MgGa2O4(001)"}, "interface": "Ag(001) on MgGa₂O₄(001) (spinel structure)", "metal_structure": "fcc", "model": "A clean film on a clean face, at 0 K. It is strained to a common cell with at least six of its atoms to a layer, and never to a smaller one or a multiple of that, even where the two lattices match, so it usually meets the face at many different sites. The work of adhesion is the work to part them, or twice the metal's surface energy if that is less. The contact angle follows from it by the Young–Dupré equation.", "method": "r²SCAN+rVV10 with PAW at 450 eV, in the DFT code. The learned potential PET-MAD searched for the face's reconstruction and the film's placing, and DFT relaxed the lowest that it found, with the ceramic's lower half held and the film's outer layers rigid. There is no dipole correction. Each material's crystal and surface energy, and an insulator's band edges, were calculated once beforehand, and aren't among this design's timed runs.", "check_against_measurements": {"summary": "The work of adhesion was compared with published wetting, mostly read at second hand (Harding 1970, Ogino 1973, Li 1992, Gladkikh 2015, and others). Nearly all is of liquid drops, whose works were divided by 0.78, the median ratio of the liquids' measured tensions to the calculated surface energies. On 46 pairs, changes were 0.73 J/m² off, against 0.84 for predicting none, but changes of substrate alone were no better than predicting none, and Fe, Co and Ni on silica came out about 1 J/m² too low. So the least change is supported only for a change of metal. A single contact angle, fitted to all pairs, does better, at 0.60. Pairs that reacted in the laboratory were left out, though some are allowed here, such as Ti on MgO. The angle was not scored, and the height and the barrier are unchecked. Three pairs that were found later, on Y₂O₃ and BaTiO₃, were missed by 0.4 to 0.6 J/m², and leave those figures nearly as they are. Only 16 of the listed crystals were compared, so the rest are unchecked, as are films of Sb, Bi and compounds.", "properties": {"work of adhesion": {"bar": "missed, with an error in a change of 0.73 J/m² where at most 0.45 was allowed, and 73% of signs right where 80% were needed", "least_change_taken_as_resolved": "0.8 J/m²"}}, "failed": {"a work of adhesion's change between two substrates": "an error in a change of 0.68 J/m², against a bar of 0.45 and 0.60 for predicting no change"}}, "warnings": ["This face is polar, so half of its outermost plane was moved to the slab's other side. A real one may be compensated otherwise.", "A barrier below about 1 eV may be no barrier at all, since r²SCAN's Fermi level stops near its own conduction edge, which lies up to 0.8 eV below HSE06's."], "work_of_adhesion_J_per_m2": 0.87, "work_to_part_J_per_m2": 0.87, "work_to_part_before_sides_relax_J_per_m2": 0.91, "work_to_part_by_PET_MAD_J_per_m2": 0.57, "given_back_as_sides_relax_J_per_m2": {"film": 0.0, "ceramic": 0.04}, "contact_angle_degrees": 109, "metal_surface_energy_J_per_m2": 1.29, "ceramic_surface_energy_mean_of_both_faces_J_per_m2": 1.37, "first_layer_above_highest_ceramic_atom_angstrom": 2.48, "first_layer_to_nearest_ceramic_atom": {"Ag–Mg": {"least_angstrom": 3.37, "mean_angstrom": 3.48, "film_atoms": 8, "film_atoms_near_the_least": 6, "near_means_within_angstrom": 0.35}, "Ag–O": {"least_angstrom": 2.49, "mean_angstrom": 2.57, "film_atoms": 8, "film_atoms_near_the_least": 8, "near_means_within_angstrom": 0.35}, "Ag–Ga": {"least_angstrom": 3.34, "mean_angstrom": 3.36, "film_atoms": 8, "film_atoms_near_the_least": 8, "near_means_within_angstrom": 0.35}}, "in_the_top_angstrom_of_a_cell_of_the_bare_face": "8 O, 3 Mg and 4 Ga", "area_angstrom2": 69.2, "film_principal_strains": [0.0208, 0.0208], "angle_as_laid_between_film_shortest_in_plane_bond_and_face_shortest_repeat_degrees": 45.0, "k_mesh": [3, 3, 1], "electron_barrier_with_HSE06_edges_eV": 0.93, "ceramic_HSE06_gap_on_its_mesh_eV": 5.2, "barrier_range_over_the_middle_atoms_eV": 0.35, "barrier_definition": "The bulk's HSE06 conduction edge, lined up on the electrostatic potential at the slab's middle atoms, less the slab's r²SCAN+rVV10 Fermi level. The range is the span of those atoms' line-ups. That span is between single sites of a thin, relaxed slab, and isn't the mean's error. In 173 test designs the innermost atoms alone moved the mean by at most about 0.25 eV.", "bulk_HSE06_and_r2SCAN_edges_seconds_on_16_CPUs": 27, "registry": "Every atom of the first layer ends atop one O of the ceramic, within 0.25 Å sideways.", "structure_relaxed_by_PET_MAD": {"cell_angstrom": [[5.883, 5.883, 0.0], [-5.883, 5.883, 0.0], [0.0, 0.0, 26.084]], "elements": ["Mg", "O", "O", "O", "O", "Ga", "Ga", "Ga", "Ga", "O", "O", "O", "O", "Mg", "Mg", "O", "O", "O", "O", "Ga", "Ga", "Ga", "Ga", "O", "O", "O", "O", "Mg", "Mg", "O", "O", "O", "O", "Ga", "Ga", "Ga", "Ga", "O", "O", "O", "O", "Mg", "Mg", "O", "O", "O", "O", "Ga", "Ga", "Ga", "Ga", "O", "O", "O", "O", "Mg", "Ag", "Ag", "Ag", "Ag", "Ag", "Ag", "Ag", "Ag", "Ag", "Ag", "Ag", "Ag", "Ag", "Ag", "Ag", "Ag", "Ag", "Ag", "Ag", "Ag", "Ag", "Ag", "Ag", "Ag", "Ag", "Ag", "Ag", "Ag", "Ag", "Ag", "Ag", "Ag"], "positions_angstrom": [[-1.439, 1.466, 5.757], [0.004, 5.614, 5.52], [-0.006, 11.727, 5.5], [0.004, 2.979, 5.5], [-0.006, 9.092, 5.522], [-1.426, 10.294, 5.784], [-1.409, 4.402, 5.764], [1.422, 4.412, 5.784], [1.407, 10.305, 5.764], [3.06, 5.731, 5.735], [-3.066, 5.73, 5.709], [2.822, 3.096, 5.731], [-2.819, 3.093, 5.712], [1.44, 1.476, 5.753], [-0.002, 7.354, 6.497], [1.621, 4.428, 7.716], [-4.273, 4.397, 7.688], [4.261, 4.395, 7.716], [-1.611, 4.428, 7.688], [-2.91, 8.828, 7.816], [2.905, 8.835, 7.774], [-2.906, 5.873, 7.773], [2.908, 5.879, 7.814], [-1.558, 7.348, 7.798], [4.197, 7.361, 7.781], [-4.199, 7.348, 7.779], [1.556, 7.36, 7.799], [-0.0, 10.296, 8.787], [-0.0, 4.412, 8.787], [-2.937, 8.607, 9.818], [2.936, 8.729, 9.776], [-2.937, 5.98, 9.776], [2.936, 6.103, 9.818], [-4.417, 7.326, 9.724], [1.458, 7.385, 9.768], [-1.46, 7.324, 9.767], [-1.468, 1.499, 9.722], [-0.021, 2.79, 9.897], [0.018, 8.686, 9.928], [0.017, 0.152, 9.897], [-0.021, 6.022, 9.926], [2.945, 5.88, 11.857], [-2.943, 4.413, 10.999], [-1.326, 7.457, 11.898], [-1.322, 1.37, 11.888], [1.323, 1.574, 11.881], [1.324, 7.25, 11.897], [0.024, 11.744, 11.83], [-0.019, 5.848, 11.855], [-0.027, 2.964, 11.83], [0.016, 8.861, 11.856], [1.407, 4.409, 12.057], [1.243, 10.302, 12.06], [-1.411, 10.3, 12.057], [-1.247, 4.406, 12.059], [2.935, 2.95, 11.854], [-1.464, 13.256, 14.518], [-1.463, 10.31, 14.541], [-4.393, 16.192, 14.524], [-4.401, 13.255, 14.518], [-4.404, 10.308, 14.538], [1.484, 13.243, 14.519], [-7.348, 13.245, 14.522], [-1.478, 16.193, 14.523], [0.003, 14.72, 16.501], [0.01, 11.778, 16.502], [-2.934, 17.656, 16.502], [-2.934, 14.723, 16.501], [-2.935, 11.782, 16.497], [-2.935, 8.833, 16.498], [-5.872, 14.72, 16.5], [-5.879, 11.776, 16.5], [-1.465, 13.247, 18.546], [-1.465, 10.306, 18.546], [-4.407, 16.189, 18.546], [-4.407, 13.247, 18.546], [-4.407, 10.306, 18.546], [1.476, 13.247, 18.546], [-7.348, 13.247, 18.546], [-1.465, 16.189, 18.546], [0.006, 14.718, 20.584], [0.006, 11.777, 20.584], [-2.936, 17.66, 20.584], [-2.936, 14.718, 20.584], [-2.936, 11.777, 20.584], [-2.936, 8.835, 20.584], [-5.878, 14.718, 20.584], [-5.878, 11.777, 20.584]]}, "structure_relaxed_by_DFT": {"cell_angstrom": [[5.883, 5.883, 0.0], [-5.883, 5.883, 0.0], [0.0, 0.0, 26.084]], "elements": ["Mg", "O", "O", "O", "O", "Ga", "Ga", "Ga", "Ga", "O", "O", "O", "O", "Mg", "Mg", "O", "O", "O", "O", "Ga", "Ga", "Ga", "Ga", "O", "O", "O", "O", "Mg", "Mg", "O", "O", "O", "O", "Ga", "Ga", "Ga", "Ga", "O", "O", "O", "O", "Mg", "Mg", "O", "O", "O", "O", "Ga", "Ga", "Ga", "Ga", "O", "O", "O", "O", "Mg", "Ag", "Ag", "Ag", "Ag", "Ag", "Ag", "Ag", "Ag", "Ag", "Ag", "Ag", "Ag", "Ag", "Ag", "Ag", "Ag", "Ag", "Ag", "Ag", "Ag", "Ag", "Ag", "Ag", "Ag", "Ag", "Ag", "Ag", "Ag", "Ag", "Ag", "Ag", "Ag"], "positions_angstrom": [[-1.439, 1.466, 5.757], [0.004, 5.614, 5.52], [-0.006, 11.727, 5.5], [0.004, 2.979, 5.5], [-0.006, 9.092, 5.522], [-1.426, 10.294, 5.784], [-1.409, 4.402, 5.764], [1.422, 4.412, 5.784], [1.407, 10.305, 5.764], [3.06, 5.731, 5.735], [-3.066, 5.73, 5.709], [2.822, 3.096, 5.731], [-2.819, 3.093, 5.712], [1.44, 1.476, 5.753], [-0.002, 7.354, 6.497], [1.621, 4.428, 7.716], [-4.273, 4.397, 7.688], [4.261, 4.395, 7.716], [-1.611, 4.428, 7.688], [-2.91, 8.828, 7.816], [2.905, 8.835, 7.774], [-2.906, 5.873, 7.773], [2.908, 5.879, 7.814], [-1.558, 7.348, 7.798], [4.197, 7.361, 7.781], [-4.199, 7.348, 7.779], [1.556, 7.36, 7.799], [0.0, 10.296, 8.787], [0.0, 4.412, 8.787], [-2.936, 8.61, 9.791], [2.935, 8.734, 9.754], [-2.936, 5.974, 9.753], [2.935, 6.098, 9.791], [-4.421, 7.325, 9.739], [1.455, 7.385, 9.78], [-1.457, 7.322, 9.78], [-1.463, 1.5, 9.738], [-0.019, 2.793, 9.871], [0.016, 8.688, 9.901], [0.016, 0.149, 9.871], [-0.017, 6.02, 9.901], [2.945, 5.871, 11.826], [-2.942, 4.413, 10.996], [-1.33, 7.456, 11.846], [-1.328, 1.369, 11.834], [1.328, 1.572, 11.828], [1.329, 7.252, 11.846], [0.018, 11.738, 11.82], [-0.014, 5.844, 11.845], [-0.019, 2.969, 11.82], [0.013, 8.864, 11.845], [1.415, 4.408, 12.001], [1.237, 10.303, 12.005], [-1.417, 10.3, 12.001], [-1.238, 4.405, 12.005], [2.938, 2.955, 11.826], [-1.465, 13.248, 14.48], [-1.47, 10.3, 14.499], [-4.4, 16.185, 14.482], [-4.414, 13.249, 14.482], [-4.407, 10.304, 14.499], [1.472, 13.24, 14.48], [-7.346, 13.239, 14.483], [-1.477, 16.186, 14.483], [-0.001, 14.715, 16.42], [0.007, 11.773, 16.42], [-2.939, 17.652, 16.418], [-2.938, 14.719, 16.418], [-2.938, 11.779, 16.417], [-2.939, 8.826, 16.417], [-5.876, 14.717, 16.422], [-5.884, 11.772, 16.422], [-1.468, 13.244, 18.389], [-1.468, 10.302, 18.389], [-4.41, 16.186, 18.389], [-4.41, 13.244, 18.389], [-4.41, 10.302, 18.389], [1.474, 13.244, 18.389], [-7.351, 13.244, 18.389], [-1.468, 16.186, 18.389], [0.003, 14.715, 20.426], [0.003, 11.773, 20.426], [-2.939, 17.656, 20.426], [-2.939, 14.715, 20.426], [-2.939, 11.773, 20.426], [-2.939, 8.832, 20.426], [-5.88, 14.715, 20.426], [-5.88, 11.773, 20.426]]}, "run_times": ["search of a film's placings with PET-MAD (88 atoms): 39 s on 16 vCPUs (AMD EPYC).", "r²SCAN+rVV10 relaxation of a slab, 5 runs (32 to 88 atoms): 33 to 532 s each on 16 vCPUs (AMD EPYC, Intel Xeon).", "r²SCAN+rVV10 levels of a slab (88 atoms): 44 s on 16 vCPUs (AMD EPYC)."]}